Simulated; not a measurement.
{"title": "A matched pair for the selective deposition of HfO₂: Hf(NMe₂)₄, with Si(nBu)(OH)₃ as the inhibitor, on W(110) and on Si₃N₄", "precursor": "Hf(NMe₂)₄ [tetrakis(dimethylamido)hafnium]", "inhibitor": "Si(nBu)(OH)₃ [butyltrihydroxysilane]", "co-reactant": "H₂O [water]", "series": ["Selective deposition: each precursor, after Si(nBu)(OH)₃ [butyltrihydroxysilane], on two surfaces. The first is bare W(110), and the second is amorphous Si₃N₄ with 4.3 NH₂ and 4.3 NH per nm²", "Selective deposition: Hf(NMe₂)₄ [tetrakis(dimethylamido)hafnium], after each inhibitor, on two surfaces. The first is bare W(110), and the second is amorphous Si₃N₄ with 4.3 NH₂ and 4.3 NH per nm²"], "method": "Plane-wave PAW DFT, on periodic slabs. Learned potentials quenched any glass and proposed the poses and paths, and r²SCAN+rVV10 refined the lowest, so it gives the structures, bond lengths and charges. The other functionals' energies are single points on those structures, with hybrids only where the slab has a gap. A lower pose or path may exist, and only a few sorts of first reaction were searched. On a layer those were up to three sorts at what is left of the surface, and one attack on the inhibitor.", "known_errors": "Such calculations failed our test of whether they predict a measured selectivity. A kinetic rule, which we fixed beforehand, turned their energies into a call of growth on one surface, on the other, or with no selectivity. It was right for 22 of 50 published cases (44%), where always saying “no selectivity” is right for 25. Of the 25 selective cases it got 6 and had 3 backwards, and it called 9 of the other 25 selective. Where all the functionals agreed it was right for 19 of 38. On 24 further cases it got 11, as does that same guess. This tests the slabs, the energies and that rule together, and says nothing of any one energy's accuracy. The simpler comparisons of rates that are given here weren't tested themselves, and neither they nor the methods' agreement should be read as a forecast of whether or where a film grows. Each surface is one small, ideal patch, which is taken to stay as it is. A rate is that of the most reactive site that was found, however scarce, so a face with few such sites can seem as reactive as one with many. Steps, grain boundaries, dirt, later reactions, the precursor's decomposition in the gas and the growth of nuclei are left out, so a ratio of first steps' rates isn't a film's selectivity. This method's transition states missed our check against measurements: r²SCAN+rVV10 put 18 of 19, mostly of small molecules on silicon and metals, lower against the gas than experiments do, and was off by 0.38 eV on average (76% of their mean size, or 3.7 decades in a rate at 250 °C), and rev-vdW-DF2 by 0.30 eV (59%). A second check judged r²SCAN+rVV10's mean errors by pass marks that we fixed beforehand. Its measurements are mostly of small molecules, and its desorptions mostly of weakly bound ones, near 200 K. The 55 free-energy barriers to desorption from metals were 22% off, mostly too high, which passes, but is no better than guessing one value for all (rev-vdW-DF2 was 30% off, mostly too low, and misses). Without Au and Ag r²SCAN+rVV10's error is 32%, which would miss. The 31 on bare oxides and graphite were 18% off, which passes (rev-vdW-DF2 was 29% off, and misses). The 20 prefactors of desorption were 1.5 decades off, mostly too high, which only just passes, but is no better than guessing one value for all. The 16 free-energy barriers to a first reaction on metals were 26% off, mostly too low, which misses (rev-vdW-DF2 was 26% off, mostly too low, and misses). The 14 free-energy barriers to a layer's decomposition on metals were 51% off, mostly too high, which misses, and is no better than guessing one value for all (rev-vdW-DF2 was 50% off, and misses). The worst was four times too high, in a perfect layer that left its fragments no free site, and 3 more layers gave no value. The 10 chances that a precursor reacts at a collision were 4.2 decades off, too high in 8, which misses, and is no better than guessing one value for all (rev-vdW-DF2 was 4.0 decades off, too high in 8, and misses). About half of those references are our estimates from the dose that saturates a face, whereas the calculation is for its best site. The 12 chances that H₂ or CH₄ reacts at a collision with a metal were 1.6 decades off, too high in 12, which passes (rev-vdW-DF2 was 1.0 decades off, too high in 10, and passes). The 43 full layers' densities were 27% off, which misses. On metals the outcome was right for 42 of 43 molecules that react on heating, and 18 of 27 that leave whole, which misses. Another 5 of its slowest cases hadn't ended. No rate was checked for a precursor of Mo, Ru or Hf, on a native oxide, or for any precursor on a layer. The Si₃N₄ slab isn't in its lowest form. The values here count from the slab as it was prepared, unless they say otherwise.", "definitions": "Energies are electronic ones, in eV, with no zero-point term. A binding energy, a top and a reaction energy count from the surface and the molecule apart, and are negative where they lie lower. A reaction's top is its highest saddle, or what stands in for one, and its products may lie higher still. Its barrier is that top above the whole molecule's bound state, as it's given. No barrier was searched between that state and the gas or a path's start, so the desorption barrier is taken as the binding's size. A reaction's values are those of the site where its path was followed, and its product may lie lower at another. A table of the fastest reaction's rates takes each method's own fastest at each temperature. But on a layer each reaction's way in from the gas was followed too, and gives the top where it's the harder step. A layer's loss counts from the intact layer, with any co-reactant apart. It's that of one of the better-held molecules, so a weaker one may go sooner, and the last ones later. A method that has no value for it is given r²SCAN+rVV10's in the fates. Those and the uptakes are a freshly dosed layer's, before any co-reactant. A star marks what is bound to the surface, and ·H a molecule or ligand that has taken up a hydrogen.", "rates": {"about": "Rates are by transition-state theory, from each named method's energies on r²SCAN+rVV10's structures, with a value for each temperature. The spread is the range of the methods' logarithms. rev-vdW-DF2 and optB88-vdW are close kin, so their agreement shows little. Gases are ideal, with their translation, rigid rotation, symmetry number and spin. Calculated vibrations are r²SCAN+rVV10's harmonic ones, of the whole molecule and of the surface's light atoms that it engages. A small imaginary one counts as real, and any under 50 cm⁻¹ is raised to that. Estimated vibrations come from a rule of ours, which turns a gas's rigid motions into soft vibrations and is fitted to calculated ones, so their prefactors are only typical ones. On 919 calculated states, most of them outside that fit, it misses the free energy's thermal part by 12% on average (about 13-fold in a rate at 280 °C), and by far more with bulky ligands, so it's shifted to match a like calculated state where there is one. For a bulky precursor that is bonded or reacting on an insulator's layer, that shift instead comes from fits of ours to how tightly its structure is held, made on about 4,000 calculated states. With each face left out in turn, they miss those states' thermal part by 5% on average (about threefold in a rate at 250 °C). They're less sure in the most crowded states, and at a top that is no saddle. On a conductor's layer the same fits are used, and are less sure, since they were made on insulators. They're corrected there by half of their mean miss on the clean face, for that precursor or else for others. Every site is taken to cover 0.2 nm², to match the calculated one, to ignore its neighbours and to trap each molecule that strikes it while it's empty. Desorption follows from that by detailed balance. “At once” marks a constant over kT/h, about 10¹³ s⁻¹, where this theory fails and no spread is given. A reaction's rate is how fast an unreacted site is converted for good, if that were its only reaction. A product can fall back until its by-product leaves, or until a further step uses it up, which is assumed to take a second. Only the time that a site spends unreacted is counted, so a rate can exceed that step's. A layer's group that leaves as a molecule counts as lost only once it's in the gas. An H atom that splits off an arriving molecule on a metal is assumed not to return. The rate includes the wait for a molecule, so it can't exceed the collisions, and methods that all reach that limit may still differ on the barrier. Tunnelling, other conformers and a weakly bound molecule's free gliding are left out, so the spread isn't the whole error. These are single steps on an ideal face, and not rates of growth.", "celsius": [150, 250, 350], "pressures_Pa": {"precursor": 10, "inhibitor": 100, "co-reactant": 100}}, "surfaces": {"W(110)": {"is": "bare W(110)", "work_function_eV": {"r²SCAN+rVV10": 4.99}}, "Si₃N₄": {"is": "amorphous Si₃N₄ with 4.3 NH₂ and 4.3 NH per nm²", "note": "This is one patch of 1.2 nm² of one glass, whose sites differ from each other and from other patches'. Its top has tetrahedra that share an edge, which may be unusually reactive.", "slab's_band_edges_from_the_vacuum_eV": {"r²SCAN+rVV10": {"highest_filled": -4.53, "lowest_empty": -0.76}, "HSE06-D3(BJ)": {"highest_filled": -5.15, "lowest_empty": -0.75}}}}, "precursor_on_the_clean_surfaces": {"W(110)": {"cell": "1.13 nm², 64 atoms before the gas, 3×3 k-points and 510 eV", "whole_molecule": {"held_by": "3 bonds between its Hf and the face's W and 3 bonds between its N and the face's W", "shortest_distances_Å": {"its Hf to the face's W": 2.97, "its N to the face's W": 2.3}, "its_most_stretched_bond": "Hf–N, by 7%", "bader_charge_of_the_bound_molecule_e": -0.37, "binding_energy_eV": {"r²SCAN+rVV10": -4.02, "rev-vdW-DF2": -3.41, "optB88-vdW": -3.36, "spread": "0.66 eV (16%)"}, "vibrations": "calculated", "desorption": {"log10_prefactor_per_second_at_250_C": 23.8, "log10_rate_constant_per_second": {"r²SCAN+rVV10": [-23.7, -14.6, -8.5], "rev-vdW-DF2": [-16.6, -8.8, -3.6], "optB88-vdW": [-15.9, -8.3, -3.2], "spread": [7.8, 6.3, 5.3]}}}, "fastest_reaction_by_r²SCAN+rVV10_at_250_C": {"equation": "Hf(NMe₂)₄ → C₈H₂₃HfN₄* + H*, by C–H scission", "sort": "scission of one of its C–H bonds", "lengths_at_its_top_Å": {"C–H, parting": 1.48}, "bader_charge_of_the_gas's_atoms_at_its_end_e": -1.24, "reaction_energy_eV": {"r²SCAN+rVV10": -4.89, "rev-vdW-DF2": -4.13, "optB88-vdW": -3.96, "spread": "0.93 eV (19%)"}, "vibrations": "calculated", "log10_prefactor_per_second_at_250_C": 13.2}, "other_reactions": [{"equation": "Hf(NMe₂)₄ → Hf(NMe₂)₃* + NMe₂*", "doubts": ["Some of these results are doubtful; see the notes after them."], "r²SCAN+rVV10": {"reaction_energy_eV": -4.24}, "notes_on_the_results": {"doubts": ["At 250 °C its product mostly falls back.", "One of its bonds parts where no saddle was located, so its saddle is that of another stage."]}}]}, "Si₃N₄": {"doubts": ["Some of these results are doubtful; see the notes after them."], "whole_molecule": {"held_by": "1 bond between its N and the face's Si and 2 bonds between its Hf and the face's N", "shortest_distances_Å": {"its N to the face's Si": 1.94, "its Hf to the face's N": 2.43}, "its_most_stretched_bond": "Hf–N, by 20%", "bader_charge_of_the_bound_molecule_e": -0.08, "binding_energy_eV": {"r²SCAN+rVV10": -1.25, "rev-vdW-DF2": -0.98, "optB88-vdW": -1.29, "HSE06-D3(BJ)": -1.34, "ωB97M-V": -1.46, "spread": "0.48 eV (38%)"}, "vibrations": "calculated", "desorption": {"log10_prefactor_per_second_at_250_C": 23.6, "log10_rate_constant_per_second": {"r²SCAN+rVV10": [10.5, 13.0, "at once"], "rev-vdW-DF2": ["at once", "at once", "at once"], "optB88-vdW": [9.9, 12.6, "at once"], "HSE06-D3(BJ)": [9.3, 12.1, "at once"], "ωB97M-V": [7.9, 10.9, 13.0]}}}, "fastest_reaction_by_r²SCAN+rVV10_at_250_C": {"equation": "N–H* + Hf(NMe₂)₄ → N–Hf(NMe₂)₃* + HNMe₂", "doubts": ["Some of these results are doubtful; see the notes after them."], "sort": "exchange of its NMe₂ with the face's N–H", "lengths_at_its_top_Å": {"N–H, parting": 1.32, "H–N, forming": 1.27, "Hf–N, forming": 2.56}, "reaction_energy_with_the_by_product_in_the_gas_eV": {"r²SCAN+rVV10": -0.33, "rev-vdW-DF2": -0.21, "optB88-vdW": -0.4, "HSE06-D3(BJ)": -0.52, "ωB97M-V": -0.39, "spread": "0.31 eV (94%)"}, "the_same_with_the_product_settled_to_a_lower_form_which_the_rates_do_not_use_eV": {"r²SCAN+rVV10": -1.11, "rev-vdW-DF2": -0.92, "optB88-vdW": -1.14, "HSE06-D3(BJ)": -1.28, "ωB97M-V": -1.27, "spread": "0.36 eV (32%)"}, "desorption_barrier_of_the_by_product_eV": {"r²SCAN+rVV10": 0.65, "rev-vdW-DF2": 0.51, "optB88-vdW": 0.64, "HSE06-D3(BJ)": 0.53, "ωB97M-V": 0.73, "spread": "0.22 eV (34%)"}, "vibrations": "calculated", "log10_prefactor_per_second_at_250_C": 13.1, "notes_on_the_results": {"doubts": ["A neighbouring proton served, and at the path's end its group hasn't got the reacting group's own in return.", "On its path the molecule comes near its periodic image, so the values include that contact."]}}, "other_reactions": [{"equation": "Hf(NMe₂)₄ → HfC₈H₂₄N₄*, with new covalent bonds, with further changes of bonds", "doubts": ["Some of these results are doubtful; see the notes after them."], "r²SCAN+rVV10": {"reaction_energy_eV": -2.14}, "notes_on_the_results": {"doubts": ["Bonds other than its own changed too, and the energies include that.", "Its reaction energy is that of a lower form of the product, to which no way was calculated."]}}], "notes_on_the_results": {"doubts": ["The bound molecule has a bond far longer than in the gas (Hf–N, by 20%), so it's only loosely called whole."]}}}, "inhibitor_on_the_clean_surfaces": {"W(110)": {"cell": "1.13 nm², 64 atoms before the gas, 3×3 k-points and 540 eV", "doubts": ["Some of these results are doubtful; see the notes after them."], "whole_molecule": {"held_by": "2 bonds between its Si and the face's W and 4 bonds between its O and the face's W", "shortest_distances_Å": {"its Si to the face's W": 2.6, "its O to the face's W": 2.17}, "its_most_stretched_bond": "Si–O, by 23%", "bader_charge_of_the_bound_molecule_e": -0.86, "binding_energy_eV": {"r²SCAN+rVV10": -2.2, "rev-vdW-DF2": -1.84, "optB88-vdW": -1.8, "spread": "0.40 eV (18%)"}, "vibrations": "calculated", "desorption": {"log10_prefactor_per_second_at_250_C": 20.8, "log10_rate_constant_per_second": {"r²SCAN+rVV10": [-4.9, 0.0, 3.4], "rev-vdW-DF2": [-0.6, 3.6, 6.3], "optB88-vdW": [-0.1, 3.9, 6.6], "spread": [4.8, 3.9, 3.2]}}}, "fastest_reaction_by_r²SCAN+rVV10_at_250_C": {"equation": "Si(nBu)(OH)₃ → C₄H₁₁O₃Si* + H*, by O–H scission", "doubts": ["Some of these results are doubtful; see the notes after them."], "sort": "scission of its O–H bond", "lengths_at_its_top_Å": {"O–H, parting": 1.2}, "bader_charge_of_the_gas's_atoms_at_its_end_e": -1.19, "reaction_energy_eV": {"r²SCAN+rVV10": -3.48, "rev-vdW-DF2": -3.02, "optB88-vdW": -3.1, "spread": "0.46 eV (13%)"}, "vibrations": "calculated and estimated", "log10_prefactor_per_second_at_250_C": 13.4, "notes_on_the_results": {"doubts": ["Its reaction energy is that of a lower form of the product, to which no way was calculated."]}}, "other_reactions": [{"equation": "Si(nBu)(OH)₃ → Si(nBu)(OH)₂* + OH*", "doubts": ["Some of these results are doubtful; see the notes after them."], "r²SCAN+rVV10": {"reaction_energy_eV": -2.78}, "notes_on_the_results": {"doubts": ["Its reaction energy is that of a lower form of the product, to which no way was calculated."]}}, {"equation": "Si(nBu)(OH)₃ → C₄H₁₁O₃Si* + H*, by C–H scission", "doubts": ["Some of these results are doubtful; see the notes after them."], "r²SCAN+rVV10": {"reaction_energy_eV": -2.39}, "notes_on_the_results": {"doubts": ["On its path the molecule comes near its periodic image, so the values include that contact.", "Its reaction energy is that of a lower form of the product, to which no way was calculated."]}}], "notes_on_the_results": {"doubts": ["The bound molecule has a bond far longer than in the gas (Si–O, by 23%), so it's only loosely called whole."]}}, "Si₃N₄": {"whole_molecule": {"held_by": "2 hydrogen bonds between its H and the face's N and 1 hydrogen bond between its O and the face's H", "shortest_distances_Å": {"its H to the face's N": 1.81, "its O to the face's H": 2.09}, "its_most_stretched_bond": "O–H, by 4%", "bader_charge_of_the_bound_molecule_e": -0.1, "binding_energy_eV": {"r²SCAN+rVV10": -1.44, "rev-vdW-DF2": -1.32, "optB88-vdW": -1.54, "HSE06-D3(BJ)": -1.54, "ωB97M-V": -1.42, "spread": "0.22 eV (15%)"}, "vibrations": "calculated", "desorption": {"log10_prefactor_per_second_at_250_C": 20.2, "log10_rate_constant_per_second": {"r²SCAN+rVV10": [4.1, 7.2, 9.3], "rev-vdW-DF2": [5.7, 8.4, 10.3], "optB88-vdW": [3.0, 6.3, 8.5], "HSE06-D3(BJ)": [3.0, 6.3, 8.5], "ωB97M-V": [4.5, 7.5, 9.5], "spread": [2.7, 2.1, 1.8]}}}, "fastest_reaction_by_r²SCAN+rVV10_at_250_C": {"equation": "Si(nBu)(OH)₃ → C₄H₁₁O₃Si* + H*, by O–H scission, opening one of the face's Si–N bonds", "doubts": ["Some of these results are doubtful; see the notes after them."], "sort": "scission of its O–H bond", "lengths_at_its_top_Å": {"O–H, parting": 2.13, "N–Si, parting": 1.9, "H–N, forming": 1.02, "O–Si, forming": 2.43}, "bader_charge_of_the_gas's_atoms_at_its_end_e": -0.56, "reaction_energy_eV": {"r²SCAN+rVV10": -2.11, "rev-vdW-DF2": -1.93, "optB88-vdW": -2.19, "HSE06-D3(BJ)": -2.11, "ωB97M-V": -2.06, "spread": "0.26 eV (12%)"}, "vibrations": "calculated", "log10_prefactor_per_second_at_250_C": 12.3, "notes_on_the_results": {"doubts": ["On its path the molecule comes near its periodic image, so the values include that contact.", "Its reaction energy is that of a lower form of the product, to which no way was calculated."]}}, "other_reactions": [{"equation": "NH₂* + Si(nBu)(OH)₃ → C₄H₁₁O₃Si* + NH₃"}, {"equation": "N–H* + Si(nBu)(OH)₃ → N–Si(nBu)(OH)₂* + H₂O"}]}}, "inhibitor_layers": {"W(110)": {"form": "a layer of SiC₄H₁₁O₃ from Si(nBu)(OH)₃, held by O–W bonds (Si(nBu)(OH)₃ → SiC₄H₁₁O₃* + ½ H₂)", "doubts": ["Some of these results are doubtful; see the notes after them."], "molecules_in_the_cell": 8, "molecules_per_nm2": 5.4, "height_Å": 8.9, "bonds_to_the_face": {"O–W": {"for_each_molecule": 2.6, "mean_Å": 2.23}}, "share_of_the_face_hidden_from_above": 1.0, "widest_opening_from_above_Å": 0.0, "widest_opening_with_one_missing_Å": 0.2, "energy_of_adding_the_first_eV": {"r²SCAN+rVV10": -2.56, "rev-vdW-DF2": -2.29, "optB88-vdW": -2.44, "spread": "0.27 eV (11%)"}, "loss_by_heat": {"equation": "2 SiC₄H₁₁O₃* → SiC₄H₁₀O₃* + C₄H₁₀ + SiH₂O₃*", "doubts": ["Some of these results are doubtful; see the notes after them."], "reaction_energy_eV": {"r²SCAN+rVV10": -0.2, "rev-vdW-DF2": -0.32, "optB88-vdW": -0.28, "spread": "0.12 eV (60%)"}, "vibrations": "calculated and estimated", "log10_rate_of_crossing_its_top_per_molecule_per_second": {"r²SCAN+rVV10": [-12.7, -7.6, -4.1], "rev-vdW-DF2": [-11.4, -6.6, -3.3], "optB88-vdW": [-13.1, -8.0, -4.4], "spread": [1.7, 1.4, 1.1]}, "notes_on_the_results": {"doubts": ["Bonds other than its own changed too, and the energies include that.", "In 2 SiC₄H₁₁O₃* → SiC₄H₁₀O₃* + C₄H₁₀ + SiH₂O₃* nothing was followed to the gas. Its products lie where the path ended, which may be far above their lowest places. So the molecule may decompose nearly as fast as it crosses that top."]}}, "notes_on_the_results": {"doubts": ["The program warned of the cell with 8 molecules (density in vacuum).", "The program warned of the cell with 9 molecules (density in vacuum)."]}}, "Si₃N₄": {"form": "a layer of SiC₄H₁₁O₃ from Si(nBu)(OH)₃, held by O–Si bonds, in place of some of the face's NH₂ (Si(nBu)(OH)₃ + NH₂* → SiC₄H₁₁O₃* + NH₃)", "molecules_in_the_cell": 4, "molecules_per_nm2": 3.4, "height_Å": 6.3, "bonds_to_the_face": {"O–Si": {"for_each_molecule": 1.0, "mean_Å": 1.63}}, "hydrogen_bonds": {"the face's N–H to its O": {"for_each_molecule": 0.8, "mean_Å": 2.15}, "its O–H to the face's N": {"for_each_molecule": 0.8, "mean_Å": 1.95}}, "share_of_the_face_hidden_from_above": 0.95, "widest_opening_from_above_Å": 1.1, "widest_opening_with_one_missing_Å": 4.2, "face's_protons_left_in_the_cell": {"N–H": 7}, "energy_of_adding_the_first_eV": {"r²SCAN+rVV10": -1.64, "rev-vdW-DF2": -1.54, "optB88-vdW": -1.74, "HSE06-D3(BJ)": -1.75, "ωB97M-V": -1.65, "spread": "0.21 eV (13%)"}, "loss_by_heat": {"equation": "C₄H₁₁O₃Si* + H* → C₄H₁₀ + H₂O₃Si*", "reaction_energy_with_the_by_product_in_the_gas_eV": {"r²SCAN+rVV10": 0.07, "rev-vdW-DF2": 0.13, "optB88-vdW": 0.28, "HSE06-D3(BJ)": 0.12, "ωB97M-V": 0.04, "spread": "0.24 eV"}, "vibrations": "calculated", "log10_rate_per_molecule_per_second": {"r²SCAN+rVV10": [-22.6, -15.9, -11.4], "rev-vdW-DF2": [-22.8, -16.1, -11.5], "optB88-vdW": [-23.7, -16.9, -12.2], "HSE06-D3(BJ)": [-23.9, -17.0, -12.3], "ωB97M-V": [-24.6, -17.5, -12.7], "spread": [2.0, 1.6, 1.3]}}, "loss_by_H₂O": {"equation": "C₄H₁₁O₃Si* + H₂O → Si(nBu)(OH)₃ + OH*", "reaction_energy_with_the_by_product_in_the_gas_eV": {"r²SCAN+rVV10": 1.29, "rev-vdW-DF2": 1.24, "optB88-vdW": 1.52, "HSE06-D3(BJ)": 1.43, "ωB97M-V": 1.34, "spread": "0.28 eV (22%)"}, "vibrations": "calculated", "log10_rate_per_molecule_per_second": {"r²SCAN+rVV10": [-14.0, -11.2, -9.3], "rev-vdW-DF2": [-14.4, -11.5, -9.5], "optB88-vdW": [-13.9, -11.1, -9.2], "HSE06-D3(BJ)": [-16.3, -13.0, -10.8], "ωB97M-V": [-14.8, -11.9, -9.8], "spread": [2.4, 1.9, 1.6]}}}}, "precursor_on_a_full_layer": {"W(110)": {"cell": "1.48 nm², with 236 atoms in the slab and its layer, 2×2 k-points and a cutoff of 540 eV", "whole_molecule": {"held_by": "no bond or hydrogen bond, going by distances", "shortest_distances_Å": {"its H to an inhibitor's H": 2.19}, "height_of_its_Hf_above_the_undisturbed_layer's_highest_heavy_atom_Å": 3.0, "bader_charge_of_the_bound_molecule_e": 0.01, "binding_energy_eV": {"r²SCAN+rVV10": -0.58, "rev-vdW-DF2": -0.49, "optB88-vdW": -0.77, "spread": "0.28 eV (48%)"}, "vibrations": "estimated", "desorption": {"log10_rate_constant_per_second": {"r²SCAN+rVV10": ["at once", "at once", "at once"], "rev-vdW-DF2": ["at once", "at once", "at once"], "optB88-vdW": [11.2, 12.7, "at once"]}}}}, "Si₃N₄": {"not_searched": ["The clean face's reaction Hf(NMe₂)₄ → HfC₈H₂₄N₄*, with new covalent bonds, with further changes of bonds wasn't searched here."], "whole_molecule": {"held_by": "no bond or hydrogen bond, going by distances", "shortest_distances_Å": {"its Hf to an inhibitor's H": 2.98}, "height_of_its_Hf_above_the_undisturbed_layer's_highest_heavy_atom_Å": 1.5, "bader_charge_of_the_bound_molecule_e": 0.02, "binding_energy_eV": {"r²SCAN+rVV10": -0.8, "rev-vdW-DF2": -0.67, "optB88-vdW": -1.08, "HSE06-D3(BJ)": -0.78, "ωB97M-V": -0.93, "spread": "0.41 eV (51%)"}, "vibrations": "estimated", "desorption": {"log10_prefactor_per_second_at_250_C": 19.1, "log10_rate_constant_per_second": {"r²SCAN+rVV10": [10.9, 12.5, "at once"], "rev-vdW-DF2": [12.5, "at once", "at once"], "optB88-vdW": [7.5, 9.8, 11.2], "HSE06-D3(BJ)": [11.1, 12.7, "at once"], "ωB97M-V": [9.4, 11.2, 12.5], "spread": [5.0, null, null]}}}, "fastest_reaction_by_r²SCAN+rVV10_at_250_C": {"equation": "[C₄H₁₀O₃Si]H* + Hf(NMe₂)₄ → [C₄H₁₀O₃Si]Hf(NMe₂)₃* + HNMe₂, where the inhibitor's group is in square brackets", "sort": "an attack at the inhibitor's own O–H", "lengths_at_its_top_Å": {"O–H, parting": 1.19, "H–N, forming": 1.32, "Hf–O, forming": 2.94}, "reaction_energy_with_the_by_product_in_the_gas_eV": {"r²SCAN+rVV10": -1.02, "rev-vdW-DF2": -0.74, "optB88-vdW": -1.13, "HSE06-D3(BJ)": -0.95, "ωB97M-V": -1.24, "spread": "0.50 eV (49%)"}, "desorption_barrier_of_the_by_product_eV": {"r²SCAN+rVV10": 0.28, "rev-vdW-DF2": 0.09, "optB88-vdW": 0.23, "HSE06-D3(BJ)": 0.08, "ωB97M-V": 0.38, "spread": "0.30 eV (107%)"}, "vibrations": "calculated and estimated", "log10_prefactor_per_second_at_250_C": 8.4}}}, "precursor_on_a_layer_with_one_molecule_missing": {"W(110)": {"cell": "1.48 nm², with 217 atoms in the slab and its layer, 2×2 k-points and a cutoff of 540 eV", "whole_molecule": {"held_by": "no bond or hydrogen bond, going by distances", "shortest_distances_Å": {"its Hf to an inhibitor's H": 3.42}, "height_of_its_Hf_above_the_undisturbed_layer's_highest_heavy_atom_Å": 3.2, "bader_charge_of_the_bound_molecule_e": 0.02, "binding_energy_eV": {"r²SCAN+rVV10": -0.61, "rev-vdW-DF2": -0.54, "optB88-vdW": -0.83, "spread": "0.29 eV (48%)"}, "vibrations": "estimated", "desorption": {"log10_rate_constant_per_second": {"r²SCAN+rVV10": ["at once", "at once", "at once"], "rev-vdW-DF2": ["at once", "at once", "at once"], "optB88-vdW": [10.6, 12.2, "at once"]}}}, "fastest_reaction_by_r²SCAN+rVV10_at_250_C": {"equation": "[C₄H₁₀O₃Si]H* + Hf(NMe₂)₄ → [C₄H₁₀O₃Si]Hf(NMe₂)₃* + HNMe₂, where the inhibitor's group is in square brackets", "sort": "an attack at the inhibitor's own O–H", "lengths_at_its_top_Å": {"O–H, parting": 1.62, "H–N, forming": 1.06, "Hf–O, forming": 3.18}, "reaction_energy_with_the_by_product_in_the_gas_eV": {"r²SCAN+rVV10": 0.07, "rev-vdW-DF2": 0.42, "optB88-vdW": 0.09, "spread": "0.35 eV"}, "vibrations": "estimated", "log10_prefactor_per_second_at_250_C": 8.3, "notes_on_the_results": {"doubts": ["The search met a form of the layer that lies 0.65 eV below the one that it was given, and its energies count from that."]}}, "notes_on_the_results": {"doubts": ["The search met a form of the layer that lies 0.65 eV below the one that it was given, and its energies count from that."]}}, "Si₃N₄": {"not_searched": ["The clean face's reaction Hf(NMe₂)₄ → HfC₈H₂₄N₄*, with new covalent bonds, with further changes of bonds wasn't searched here."], "whole_molecule": {"held_by": "hydrogen bonding of its N to an inhibitor's H", "shortest_distances_Å": {"its N to an inhibitor's H": 1.77}, "height_of_its_Hf_above_the_undisturbed_layer's_highest_heavy_atom_Å": -0.8, "bader_charge_of_the_bound_molecule_e": 0.08, "binding_energy_eV": {"r²SCAN+rVV10": -1.27, "rev-vdW-DF2": -1.2, "optB88-vdW": -1.67, "HSE06-D3(BJ)": -1.27, "ωB97M-V": -1.36, "spread": "0.47 eV (37%)"}, "vibrations": "estimated", "desorption": {"log10_prefactor_per_second_at_250_C": 19.1, "log10_rate_constant_per_second": {"r²SCAN+rVV10": [5.3, 8.0, 9.7], "rev-vdW-DF2": [6.2, 8.6, 10.3], "optB88-vdW": [0.6, 4.1, 6.5], "HSE06-D3(BJ)": [5.3, 8.0, 9.7], "ωB97M-V": [4.2, 7.0, 9.0], "spread": [5.6, 4.5, 3.8]}}}, "fastest_reaction_by_r²SCAN+rVV10_at_250_C": {"equation": "[C₄H₁₀O₃Si]H* + Hf(NMe₂)₄ → [C₄H₁₀O₃Si]Hf(NMe₂)₃* + HNMe₂, where the inhibitor's group is in square brackets", "doubts": ["Some of these results are doubtful; see the notes after them."], "sort": "an attack at the inhibitor's own O–H", "lengths_at_its_top_Å": {"O–H, parting": 1.06, "H–N, forming": 1.51, "Hf–O, forming": 2.62}, "reaction_energy_with_the_by_product_in_the_gas_eV": {"r²SCAN+rVV10": -1.37, "rev-vdW-DF2": -1.21, "optB88-vdW": -1.51, "HSE06-D3(BJ)": -1.38, "ωB97M-V": -1.45, "spread": "0.30 eV (22%)"}, "vibrations": "calculated and estimated", "log10_prefactor_per_second_at_250_C": 9.5, "notes_on_the_results": {"doubts": ["Its saddle wasn't followed down to the reactants and the products.", "The search met a form of the layer that lies 0.21 eV below the one that it was given, and its energies count from that."]}}, "other_reactions": [{"equation": "N–H* + Hf(NMe₂)₄ → N–Hf(NMe₂)₃* + HNMe₂", "doubts": ["Some of these results are doubtful; see the notes after them."], "r²SCAN+rVV10": {"reaction_energy_with_the_by_product_in_the_gas_eV": -0.23}, "notes_on_the_results": {"doubts": ["Its saddle wasn't followed down to the reactants and the products.", "The search met a form of the layer that lies 0.21 eV below the one that it was given, and its energies count from that."]}}], "notes_on_the_results": {"doubts": ["The search met a form of the layer that lies 0.21 eV below the one that it was given, and its energies count from that."]}}}, "comparison": {"about": "These are calculated steps on ideal slabs, and no forecast of whether or where a film grows, even where the methods agree. A rule that we built on such steps called 22 of 50 published cases of selective deposition rightly (44%), where always saying “no selectivity” gets 25. What follows comes from the same states as the rates above. The precursor's uptake is how often an empty site gains it for at least a second. Where the bound molecule stays that long, every collision is assumed to count, less any that a calculated saddle before that state turns back. Otherwise it's the collisions times the chance of its likeliest reaction that leaves its central atom there. It has a range where a product can fall back or carry that atom off, or where the whole molecule, if it ignored its neighbours, would fill most sites but leaves within a second, as the further step that uses that state up takes a second or no time. Where r²SCAN+rVV10 has a by-product leave within that second, its calculated exit is the further step, and gives no range. By our own criterion the inhibitor stays where a lone molecule takes the layer's form within 100 s at 100 Pa, and then can't return to the gas within a second. A form that loses an H to a metal, or an acidic one to a bare metallic nitride's N or a metal's adsorbed O (whose hop to the metal is assumed), stays instead unless it's over 0.2 eV uphill in free energy, with that H adsorbed or gone as H₂ at 0.1 Pa, and always where we lack the H's energy. The layer is then taken to be complete, unless heat removes one of its molecules, or takes one over the top of a scission on a metal (other than a β hydrogen's), within a second, which may only thin it, and the precursor then has no rate. Nor has it where a form that wouldn't last crosses such a top, or loses one of two fragments other than H, sooner than it returns to the gas. Otherwise, where no form stays the surface is taken to be clean, though a few molecules may still break there, and where only another form does, whose layer wasn't calculated, the precursor has no rate. A layer is full by our own cut-off on what a further molecule gains, and a missing molecule's site is as it was before the inhibitor came. Further bonds, cross-links and reactions of a molecule's leftover ligands are left out, and only a few sorts of loss were searched. A form that has given off a by-product is assumed not to return, though on a hydroxylated oxide it might, by taking a neighbouring OH's proton.", "the_inhibitor's_fate": {"W(110)": {"r²SCAN+rVV10": ["stays", "stays", "stays"], "rev-vdW-DF2": ["stays", "stays", "stays"], "optB88-vdW": ["stays", "stays", "stays"]}, "Si₃N₄": {"r²SCAN+rVV10": ["stays", "stays", "stays"], "rev-vdW-DF2": ["stays", "stays", "stays"], "optB88-vdW": ["stays", "stays", "stays"], "HSE06-D3(BJ)": ["stays", "stays", "stays"], "ωB97M-V": ["stays", "stays", "stays"]}}, "log10_of_the_precursor's_uptake_on_W(110)_over_that_on_Si₃N₄": {"without the inhibitor": {"r²SCAN+rVV10": [0.8, 2.3, 3.5], "rev-vdW-DF2": [3.5, 4.9, 5.8], "optB88-vdW": [0.3, 1.9, 3.3], "spread": [3.2, 3.0, 2.5]}}, "at_250_C": {"the inhibitor": "By r²SCAN+rVV10, on W(110) the inhibitor stays, and on Si₃N₄ it stays. On W(110) each of its molecules keeps a reactive group on its Si, whose further reactions are left out. On W(110) no rate is given for the layer's loss by H₂O. On Si₃N₄ one more molecule would still lower the free energy, by about 0.7 eV, so a real layer may be denser, and may block better. On Si₃N₄ each of its molecules keeps a reactive group on its Si, whose further reactions are left out.", "without the inhibitor": "By r²SCAN+rVV10, on W(110) the precursor binds by 4.0 eV and stays, and is assumed to be taken up at every collision, which is an upper limit, as any barrier on its way in is left out. On Si₃N₄ the precursor is taken up by reacting (N–H* + Hf(NMe₂)₄ → N–Hf(NMe₂)₃* + HNMe₂), at about 10^2 s⁻¹. Its calculated uptake is at least tenfold faster on W(110) by all 3 methods. It's over 1 s⁻¹ on both by r²SCAN+rVV10 and optB88-vdW."}}, "run_times": {"about": "Measured hours of all the calculations that this pair draws on, most of which other records share. A card is a GPU.", "programs": ["dft", "dft", "PET-MAD-S 1.6.0", "dft-python", "simple-dftd3 1.7"], "r²SCAN+rVV10": {"core_hours": 2152.56}, "rev-vdW-DF2": {"core_hours": 251.35}, "optB88-vdW": {"core_hours": 247.72}, "HSE06-D3(BJ)": {"core_hours": 70.39, "card_hours": 0.08}, "ωB97M-V": {"core_hours": 275.91, "card_hours": 0.12}, "searches, and other runs": {"core_hours": 1338.78, "card_hours": 0.3}}}